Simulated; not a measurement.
{"formula": "CaSnF6", "space_group": "R-3", "property": "relaxed structure and formation energy", "method": {"name": "r²SCAN", "program": "dft", "known_error": "On oxides and halides in our tests, it missed measured formation enthalpies by 0.07 eV per atom and volumes by 1% on average. Its competing phases and elements may have used any of our builds. Put on one zero, their energies agreed within 0.13 meV per atom in nine of ten, but about one magnetic run in fifty ended in another state."}, "notes": ["The values with spin–orbit coupling rest on a further run, with no atom moved. All the others leave it out.", "The hull is built from a list of measured and predicted phases of these elements, in the same method. Most of those were relaxed by a learned potential and then loosely by DFT, which in a few left the potential's cell as it was.", "The formation energy is relative to fcc Ca, grey Sn and F₂ molecules.", "The gap of a halide in r²SCAN is typically 25 to 35% too narrow, by our tests."], "values": {"formation_energy_eV_per_atom": -3.321, "energy_above_hull_meV_per_atom": 0, "cohesive_energy_eV_per_atom": 4.65, "band_gap_eV": 6.7, "gap_is_direct": true, "least_direct_gap_eV": 6.7, "density_g_per_cm3": 3.31, "volume_Å3_per_atom": 17.11, "magnetic_order": "none", "formation_energy_with_spin_orbit_eV_per_atom": -3.317, "band_gap_with_spin_orbit_eV": 6.69, "least_direct_gap_with_spin_orbit_eV": 6.69, "dimensions_of_bonding": 3, "is_polar": false, "nearest_neighbours_Å": {"Sn–F": 1.97, "Ca–F": 2.25}, "neighbours": {"Ca": "6 F at 2.25 Å [CaF₆ octahedron]", "Sn": "6 F at 1.97 Å [SnF₆ octahedron]", "F": "1 Sn at 1.97 Å and 1 Ca at 2.25 Å"}, "lowest_mixture_of_other_formulas": [{"formula": "SnF4", "space_group": "I4/mmm", "share_of_atoms": 0.625, "formation_energy_eV_per_atom": -2.623, "structure_is_from": "the Materials Project"}, {"formula": "CaF2", "space_group": "Fm-3m", "share_of_atoms": 0.375, "formation_energy_eV_per_atom": -4.245, "structure_is_from": "the Materials Project"}], "energy_above_that_mixture_meV_per_atom": -90}, "structure": {"cell": {"a": 5.678, "c": 14.707}, "sites": [["Ca", "3a", 0, 0, 0], ["Sn", "3b", 0, 0, 0.5], ["F", "18f", 0.0237, 0.4214, 0.2442]], "relaxed_in": "r²SCAN", "before_relaxation": {"source": "a calculated one from the Materials Project", "space_group": "R-3", "cell": {"a": 5.798, "c": 14.649}, "sites": [["Ca", "3a", 0, 0, 0], ["Sn", "3b", 0, 0, 0.5], ["F", "18f", 0.0231, 0.4399, 0.2445]]}}, "notes_on_the_results": {"notes": ["DFT reaches this structure both by itself and after a learned potential has taken the relaxation's first steps. No distortion of lower symmetry was looked for, except any that an order of spins or orbitals brings, so the crystal may be unstable against one.", "Through its 6 F, Ca shares corners with 6 Sn. Through its 6 F, Sn shares corners with 6 Ca.", "Another structure of this formula, one from the Materials Project in space group Fm-3m, lies 2 meV per atom above the crystal, which counts as a tie, and its volume is about 9% larger.", "No moments survive from a start with parallel spins.", "The band gap is direct, at Γ."]}, "run_times": {"relaxation_and_ground_state": ["r²SCAN single point, 4 runs (8 atoms): from 7 s (50 k-points) to 14 s (7×7×7 k-mesh) on 4 vCPUs (Intel Xeon), summing to 38 s.", "r²SCAN relaxation, 3 runs (8 atoms): from 6 s (50 k-points, 3 steps) to 12 s (4×4×4 k-mesh, 10 steps) on 4 vCPUs (AMD EPYC), summing to 29 s.", "r²SCAN single point with band energies, 2 runs (8 atoms, 4×4×4 k-mesh): 6 s (bands at 3 k-points) and 12 s (bands at 88 k-points) on 4 vCPUs (AMD EPYC).", "r²SCAN+SOC single point with band energies (8 atoms, 50 k-points, bands at 8 k-points): 13 s on 4 vCPUs (Intel Xeon).", "Together these used 6.5 vCPU-minutes."]}}